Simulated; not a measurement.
{"formula": "LuSe", "space_group": "Fm-3m", "property": "surface energy and work function", "of": {"face": "(1 1 1)", "terminations": ["Se, with Lu at 1.62 Å beneath it as cut", "Lu, with Se at 1.62 Å beneath it as cut"]}, "method": {"name": "r²SCAN on a slab", "program": "dft", "known_error": "In our r²SCAN tests, work functions were 0.2 eV too low on average and up to 0.7 (37 faces of 16 crystals), and five elements' mean surface energies within 21% of measurement; compounds' are untested."}, "notes": ["The surface stress is rough: in our test on one face of a metal, it went from 0.8 to 1.9 N/m with the mesh and the thickness.", "The cut breaks 22.0 Lu–Se (2.80 Å) bonds per nm², for the two new faces together.", "The slab's two sides differ, so its energy and stress are their means, and any pair of numbers is in the order of the terminations.", "The slab is bare and stoichiometric. A learned potential (PET-OMat) chose its cut and starting positions, from which r²SCAN relaxed it, with its middle held. A reconstruction may have been missed, and no other thickness was tried."], "caution": "The crystal's structure or ground state is in some doubt; see the notes after the results.", "values": {"mean_surface_energy_J_per_m2": 0.85, "work_function_eV": [4.79, 3.9], "mean_tensile_surface_stress_averaged_over_directions_N_per_m": 1.1, "outer_atoms_move_out_from_slab_middle_A": [{"Se": 0.07}, {"Lu": 0.06}]}, "structure": {"cell": {"a": 5.606}, "sites": [["Lu", "4a", 0, 0, 0], ["Se", "4b", 0.5, 0.5, 0.5]], "relaxed_in": "r²SCAN", "starting_structure": "a measured one from the Crystallography Open Database", "slab": {"atoms": 10, "thickness_A": 16.2, "surface_cell": {"a": 3.96, "b": 3.96, "gamma": 120.0}}}, "ground_state": {"method": "r²SCAN", "program": "dft", "energy_above_hull_meV_per_atom": 48, "magnetic_order": "none"}, "notes_on_the_results": {"notes": ["Another cut of this face gives 0.79 J/m².", "The remaining notes are on the crystal's structure and ground state.", "Learned potentials relaxed some other structures of this formula and put them higher, and DFT didn't calculate them, so one may still be lower."]}, "run_times": {"this_property": ["The learned potential PET-OMat, first guess at the structure, which DFT may not use (2 atoms): 6 s on 4 vCPUs (AMD EPYC).", "The learned potential PET-OMat, screening and relaxations of candidate slabs, 3 runs (at most 112 atoms): from 20 s (1 face) to 31 s (7 faces) on 16 vCPUs (Intel Xeon), summing to 71 s.", "r²SCAN relaxation in a fixed cell, 5 runs (cell with vacuum): from 10 s (12 atoms, 100 k-points, 7 steps) to 95 s (32 atoms, 35 k-points, 7 steps) on 16 vCPUs, summing to 3.9 min.", "r²SCAN single point, 7 runs: from 28 s (2 atoms, 4,116 k-points) to 73 s (4 atoms, 2,352 k-points) on 4 vCPUs (Intel Xeon), summing to 6.0 min.", "r²SCAN single point, 3 runs (cell with vacuum): from 21 s (16 atoms, 140 k-points) to 81 s (32 atoms, 70 k-points) on 16 vCPUs (Intel Xeon), summing to 2.2 min.", "Together these used 2.4 vCPU-hours.", "These runs were for 5 cuts of its faces together."]}}